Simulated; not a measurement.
{"formula": "NiCr2Se4", "space_group": "C2/m", "property": "lattice thermal conductivity", "of": {"temperature_K": 300}, "method": {"name": "the phonons' Boltzmann equation with three-phonon, four-phonon and isotope scattering but none by spins, and wave-like tunnelling between branches, on forces from r²SCAN", "program": "The DFT code, phono3py 4.13 and FourPhonon 1.3, with our own scripts for the force constants", "known_error": "In our test of r²SCAN near 300 K on 44 crystals that are bonded in three dimensions, it lay typically 13% above single crystals' measured values and 50% above polycrystals', and one in ten was off by a factor of 2. None of those was a metal or a magnet, or held hydrogen."}, "notes": ["The crystal is taken as perfectly ordered, and any mixing of its elements on one kind of site, as in a solid solution, would usually lower the conductivity, and greatly if their masses differ widely.", "The conductivity is a mean over directions, for the perfect lattice as it is at 0 K, whether or not that survives to this temperature.", "The force constants were fitted to the forces in 100 randomly displaced supercells, without the long-range forces of Born charges, for which the crystal's gap in r²SCAN is too narrow.", "The forces are those of the antiferromagnetic state that was calculated, at 0 K. Heat that the spins carry is left out, and so is their scattering of phonons. That scattering would lower the lattice's part, above all where the spins are disordered. In our test at 300 K, MnF₂, MnO and MnTe, and NiO and Fe₂O₃ with a U, came out at 0.7 to 1.4 times their measured conductivities, but Cr₂O₃ at 3.4 times.", "The strongest bonds set the cubic forces' share, which says little of a loosely held atom.", "The carriers' medians are weighted by the heat that each mode carries, and that of the free path needn't be the product of the other two. These medians follow whichever modes still carry the heat, so more scattering can raise them.", "Branches are counted from the lowest at each wavevector.", "The phonons' mesh has 1,530 wavevectors, and a listed mode's share of the heat is that of all its equivalent wavevectors together. The modes nearest Γ also stand for the longer waves that the mesh misses, so their shares, and those of the lowest frequencies, depend on the mesh.", "Tunnelling between branches is in the conductivity, and is left out of the shares of the heat and of the medians.", "An element's sites are numbered in the order in which the structure lists them.", "The heat capacity and the diffusivity too are the vibrations' alone.", "Wavevectors q are in the reciprocal axes of the conventional cell.", "The remaining notes are on the crystal's structure and ground state.", "r²SCAN's large moments can open a gap in a chalcogenide or pnictide of Fe, Co or Ni that is really a metal, as FeSe is, though a real gap may also be over twice as wide.", "r²SCAN can choose the wrong magnetic order, or give one to a crystal that really has none."], "structure": {"cell": {"a": 13.06, "b": 3.639, "c": 6.237, "beta": 117.44}, "sites": [["Ni", "2a", 0, 0, 0], ["Cr", "4i", 0.2597, 0, 0.2793], ["Se", "4i", 0.1196, 0, 0.4489], ["Se", "4i", 0.3672, 0, 0.0248]], "relaxed_in": "r²SCAN", "starting_structure": "a calculated one from the Materials Project"}, "values": {"conductivity_W_per_m_K": 4.4, "conductivity_by_axis_W_per_m_K": {"a": 3.2, "b": 5.6, "c": 4.5}, "principal_conductivities_W_per_m_K": [3.1, 4.5, 5.6], "isotopically_pure_conductivity_W_per_m_K": 4.5, "conductivity_in_100_nm_grains_W_per_m_K": 3.4, "conductivity_by_axis_within_one_100_nm_grain_W_per_m_K": {"a": 2.4, "b": 4.4, "c": 3.4}, "frequency_below_which_heat_is_carried_in_100_nm_grains_cm-1": {"50%": 78, "90%": 148}, "percent_of_heat_by_the_lowest_three_branches_in_100_nm_grains": 71, "lattice_thermal_diffusivity_mm2_per_s": 2.1, "isochoric_heat_capacity_MJ_per_m3_K": 2.07, "heat_carriers": {"median_free_path_nm": 19, "median_speed_km_per_s": 2.4, "median_lifetime_ps": 7.9, "percent_of_heat_capacity_that_carries_half_the_heat": 2.3}, "frequency_below_which_heat_is_carried_cm-1": {"50%": 67, "90%": 133}, "percent_of_heat_by_frequency_cm-1": {"0 to 20": 6, "20 to 40": 18, "40 to 60": 19, "60 to 80": 19, "80 to 100": 15, "100 to 120": 9, "120 to 140": 5, "140 to 160": 3, "160 to 180": 2, "over 180": 4}, "percent_of_heat_by_branch": {"1": 23, "2": 27, "3": 27, "4": 4, "5": 4, "6": 3, "7 to 21": 12}, "modes_that_carry_the_most_heat": [{"branch": 3, "at": "q = (1/5, 0, 0)", "equivalent_wavevectors": 2, "frequency_cm-1": 25, "speed_km_per_s": 4.3, "lifetime_ps": 67, "percent_of_heat": 2.0}, {"branch": 1, "at": "q = (1/5, 1/17, 0)", "equivalent_wavevectors": 4, "frequency_cm-1": 20, "speed_km_per_s": 2.5, "lifetime_ps": 100, "percent_of_heat": 1.8}, {"branch": 3, "at": "q = (0, 1/17, 0)", "equivalent_wavevectors": 2, "frequency_cm-1": 26, "speed_km_per_s": 4.8, "lifetime_ps": 47, "percent_of_heat": 1.7}, {"branch": 3, "at": "q = (0, 1/17, 1/9)", "equivalent_wavevectors": 4, "frequency_cm-1": 42, "speed_km_per_s": 4.8, "lifetime_ps": 20, "percent_of_heat": 1.4}, {"branch": 3, "at": "q = (0, 0, 1/9)", "equivalent_wavevectors": 2, "frequency_cm-1": 31, "speed_km_per_s": 4.5, "lifetime_ps": 31, "percent_of_heat": 1.2}, {"branch": 1, "at": "q = (0, 0, 1/9)", "equivalent_wavevectors": 2, "frequency_cm-1": 18, "speed_km_per_s": 2.9, "lifetime_ps": 67, "percent_of_heat": 1.0}, {"branch": 3, "at": "q = (1/5, 0, −1/9)", "equivalent_wavevectors": 2, "frequency_cm-1": 30, "speed_km_per_s": 4.5, "lifetime_ps": 26, "percent_of_heat": 1.0}, {"branch": 3, "at": "q = (1/5, 1/17, −1/9)", "equivalent_wavevectors": 4, "frequency_cm-1": 37, "speed_km_per_s": 4.3, "lifetime_ps": 17, "percent_of_heat": 1.0}], "heat_capacity_weighted_anharmonic_linewidth_percent_of_frequency": 1.3, "cubic_forces_at_classical_thermal_displacements_percent_of_harmonic": 18, "four_phonon_percent_of_heat_carrying_phonons_scattering": 8, "tunnelling_percent_of_conductivity": 3}, "ground_state": {"method": "r²SCAN", "program": "dft", "energy_above_hull_meV_per_atom": 4, "magnetic_order": "antiferromagnetic"}, "notes_on_the_results": {"notes": ["The direction of the lowest principal value lies 13° from a.", "The conductivity would be 9% higher without four-phonon scattering, and unchanged in the relaxation-time approximation.", "Our own correction for the longest sound waves, which phono3py's mesh samples poorly, gives 8% of the conductivity.", "The grains' walls are taken to scatter every phonon. The conductivity in grains includes 0.15 W/(m K) of tunnelling, which was calculated again with the walls' scattering added to the modes' widths. The values by axis within one grain include tunnelling.", "Tunnelling isn't calculated again for the mean values without four-phonon scattering and with one isotope of each element, but is held at 0.15 W/(m K).", "By the fitted force constants, the lowest optical mode at Γ is 110 cm⁻¹, moving the atoms mostly along b, with 69% of its kinetic energy on Se (58% on Se1 and 10% on Se2) and 31% on Cr; and the lowest mode of the waves that double the cell, at the zone-boundary point q = (1, 0, 0), is 55 cm⁻¹, moving the atoms mostly along b, with 67% of its kinetic energy on Se (45% on Se1 and 22% on Se2) and 33% on Cr. A mode can be low because its atoms are heavy, so these shares needn't show which atom is held most loosely.", "A separate calculation of its harmonic spectrum, by frozen waves, found no imaginary mode at its own wavevectors."]}, "run_times": {"this_property": ["Drawing of randomly displaced supercells: 2 s on 4 vCPUs (AMD EPYC).", "r²SCAN single point, 104 runs (spin-polarised): from 37 s (42 atoms, 24 k-points) to 5.6 min (70 atoms, 24 k-points) on 16 vCPUs (AMD EPYC), summing to 3.6 h.", "phono3py and FourPhonon, phonon Boltzmann transport with three-phonon scattering and randomly sampled four-phonon processes, after a fit of force constants to given forces (7 atoms, 1,530 three-phonon q-points): 5.8 min on 16 vCPUs (AMD EPYC).", "Together these used 59 vCPU-hours."]}}